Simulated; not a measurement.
{"formula": "C8H14O12Sr2", "space_group": "P2_1/c", "property": "lattice thermal conductivity", "of": {"temperature_K": 300}, "method": {"name": "the phonons' Boltzmann equation with three-phonon, four-phonon and isotope scattering, and wave-like tunnelling between branches, on forces from r²SCAN+rVV10", "program": "The DFT code, phono3py 4.13 and FourPhonon 1.3, with our own scripts for the force constants", "known_error": "In our tests near 300 K, some in PBEsol, crystals that were too anharmonic for this method or had imaginary modes came out at 0.3 to 4 times the measured value."}, "notes": ["An element's sites are numbered in the order in which the structure lists them.", "Wavevectors q are in the reciprocal axes of the conventional cell.", "The remaining notes are on the crystal's structure and ground state.", "The gap in r²SCAN+rVV10 is typically 20 to 30% too narrow, by our tests."], "caution": "Some of these results are doubtful; see the notes after them.", "values": {"conductivity_W_per_m_K": null}, "structure": {"cell": {"a": 8.65, "b": 7.818, "c": 12.56, "beta": 127.55}, "sites": [["Sr", "4e", 0.1131, 0.0436, 0.3925], ["H", "4e", 0.0179, 0.573, 0.6196], ["H", "4e", 0.302, 0.6285, 0.609], ["H", "4e", 0.2901, 0.673, 0.3041], ["H", "4e", 0.3349, 0.0933, 0.1156], ["H", "4e", 0.3234, 0.5457, 0.2232], ["H", "4e", 0.3438, 0.1206, 0.8908], ["H", "4e", 0.4785, 0.2355, 0.5005], ["C", "4e", 0.0251, 0.1967, 0.0991], ["C", "4e", 0.0628, 0.016, 0.076], ["C", "4e", 0.2807, 0.5086, 0.6444], ["C", "4e", 0.4096, 0.5274, 0.7963], ["O", "4e", 0.015, 0.7208, 0.3208], ["O", "4e", 0.0305, 0.1835, 0.5342], ["O", "4e", 0.265, 0.5559, 0.2706], ["O", "4e", 0.3367, 0.5959, 0.848], ["O", "4e", 0.3481, 0.2161, 0.9427], ["O", "4e", 0.4145, 0.5179, 0.137]], "relaxed_in": "r²SCAN+rVV10", "starting_structure": "a measured one from the Crystallography Open Database"}, "ground_state": {"method": "r²SCAN+rVV10", "program": "dft", "energy_above_hull_meV_per_atom": 71, "magnetic_order": "none"}, "notes_on_the_results": {"notes": ["The conductivity isn't settled, since the calculation gives its phonons a mean width of 33.5% of their frequencies, counting none as over 100%, which is too wide for the method, whose limit is 8%. That width may be the method's error, since the crystal has stiff bonds, with phonons up to 3634 cm⁻¹, and where such bonds swing, as in a molecular ion, this method can overstate four-phonon scattering. Without four-phonon scattering, whose calculated rates are unsure once they are so high, the mean width would be 4.3%. The fitted force constants give no imaginary phonon.", "The solution itself came to 1.40 W/(m K), as a mean over directions. That and the figures below may be far off, and count as no values. In our tests, crystals that were too anharmonic mostly came out at 0.4 to 0.9 times their measured conductivities, but CuI at 4 times. The force constants were fitted to the forces in 70 randomly displaced supercells, with Born charges found by perturbation theory with r²SCAN.", "By direction, the solution came to 1.30 W/(m K) along a, 1.73 along b and 1.36 along c, and its principal values are 1.09, 1.40 and 1.73. The lowest lies 19° from the normal to b and c.", "The heat capacity is 2.06 MJ/(m³ K). In displacements as large as classical thermal motion's, the cubic forces are 14% of the harmonic ones. The strongest bonds set that figure, which says little of a loosely held atom. Over all the modes, most of which carry little heat, the phonons' widths are on average 33.5% of their frequencies, and would be 4.3% without four-phonon scattering. Four-phonon collisions make 68% of the scattering of those that carry the heat.", "Half of the heat is carried by phonons below 45 cm⁻¹, and nine tenths below 134, in a spectrum that reaches 3634 and whose widest gap runs from 1659 to 2987. Half is carried by free paths of over 2.0 nm, in modes that hold 0.62% of the heat capacity. Half is carried by phonons that are faster than 2.3 km/s, and half by those that live longer than 0.81 ps. These medians follow whichever modes still carry the heat, so more scattering can raise them.", "By frequency, in steps of 20 cm⁻¹ from zero, the shares of the heat are 6, 31, 39, 6, 3, 4, 3, 2, 2 and 1%, with 4% above 200. By branch, counted from the lowest at each wavevector, the first 6 carry 31, 31, 14, 1, 3 and 2%, and the other 210 together 19%.", "These are the 8 modes with the largest shares of the heat on this mesh of 45 wavevectors, each with its number of equivalent wavevectors, its frequency, speed and lifetime, and their joint share: branch 1 at q = (0, 0, 1/3), ×2, 29 cm⁻¹, 2.8 km/s, 3.2 ps, 10.2%; branch 3 at q = (0, 1/5, 0), ×2, 43 cm⁻¹, 4.6 km/s, 1.3 ps, 7.1%; branch 2 at q = (0, 1/5, 0), ×2, 27 cm⁻¹, 3.0 km/s, 2.9 ps, 6.5%; branch 1 at q = (0, 1/5, 0), ×2, 16 cm⁻¹, 1.9 km/s, 6.2 ps, 5.6%; branch 2 at q = (1/3, 1/5, −1/3), ×4, 44 cm⁻¹, 2.5 km/s, 1.0 ps, 4.6%; branch 2 at q = (1/3, 0, −1/3), ×2, 36 cm⁻¹, 3.3 km/s, 0.82 ps, 4.2%; branch 2 at q = (1/3, 0, −2/3), ×2, 49 cm⁻¹, 2.7 km/s, 1.8 ps, 4.1%; branch 1 at q = (1/3, 1/5, −1/3), ×4, 38 cm⁻¹, 2.6 km/s, 0.77 ps, 3.7%. The modes nearest Γ also stand for the longer waves that the mesh misses, so their shares, and those of the lowest frequencies, depend on the mesh. The four-phonon rates are sampled at random, so the lifetime and share of a mode that is scattered mostly that way can be far off.", "It would be 38% higher without four-phonon scattering, the same with one isotope of each element, and the same by relaxation times, which treat every collision as resisting the flow. Tunnelling between modes gives 90% of it, or 1.3 W/(m K), which is left out of the shares of the heat above. Our own correction for the longest sound waves, which phono3py's mesh samples poorly, gives 2% of the conductivity. In grains of 100 nm, whose walls scatter every phonon, it is 1.40 W/(m K), or 100% as much. That includes 1.3 W/(m K) of tunnelling, which was calculated again with the walls' scattering added to the modes' widths. Of the heat in those grains, tunnelling aside, half is carried below 46 cm⁻¹ and nine tenths below 137, and the lowest three branches carry 75%. With tunnelling, the conductivity within such a grain is 1.30 W/(m K) along a, 1.72 along b and 1.36 along c. Tunnelling isn't calculated again for the mean values without four-phonon scattering and with one isotope of each element, but is held at 1.3 W/(m K).", "By the fitted force constants, the lowest optical mode at Γ is 58 cm⁻¹, with 64% of its kinetic energy on O (20% on O6 and 14% on O1) and 26% on Sr; and the lowest mode of the waves that double the cell, at q = (1/2, 0, 0), is 34 cm⁻¹, moving the atoms mostly along b, with 44% of its kinetic energy on Sr, 30% on O and 22% on C. Under 40 cm⁻¹ the fit can be off by tens of cm⁻¹, and can hide a weak instability. A mode can be low because its atoms are heavy, so these shares needn't show which atom is held most loosely.", "At 300 K its phonons are strongly damped. Heat then also shifts their frequencies, which is left out, and can change the value by a third or more. The widths and the four-phonon share may be too high, and the conductivity too low, since the crystal has stiff bonds, with phonons up to 3634 cm⁻¹, and where such bonds swing, as in a molecular ion, this method can overstate four-phonon scattering. Hydrogen's zero-point motion is large, and its effect on the force constants is left out. In our test, r²SCAN gave LiH 1.5 times its measured conductivity, and NaH 3 times a pressed pellet's.", "A separate calculation of its harmonic spectrum, by frozen waves, found no imaginary mode at its own wavevectors."]}, "run_times": {"this_property": ["Drawing of randomly displaced supercells: 27 s on 4 vCPUs (AMD EPYC).", "r²SCAN+rVV10 single point, 74 runs: from 11 s (216 atoms, 1 k-point) to 2.1 min (360 atoms, 4 k-points) on 16 vCPUs, summing to 41 min.", "r²SCAN DFPT permittivity and Born charges with their ground state (72 atoms, 18 k-points, further k-points of its own for the field's response): 36 s on 16 vCPUs (AMD EPYC).", "phono3py and FourPhonon, phonon Boltzmann transport with three-phonon scattering and randomly sampled four-phonon processes, after a fit of force constants to given forces (72 atoms, 45 three-phonon q-points): 40 min on 32 vCPUs (Intel Xeon).", "Together these used 32 vCPU-hours."]}}